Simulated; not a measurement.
{"formula": "BaCuAl", "space_group": "Pnma", "property": "optical response and colour of a metal", "method": {"name": "r²SCAN", "program": "dft", "known_error": "In our tests on 21 metals, its reflectance near 633 nm missed the measured one by 4 percentage points in the median, but by 19 to 28 in copper, TiN and AuAl₂, and in an earlier test by 38 in VN."}, "notes": ["The spectrum is that of independent particles, without local fields or spin–orbit coupling. The free electrons' damping isn't calculated, but taken as 0.1 eV. The transitions between bands are smeared by 0.1 eV, and their lifetimes, which would smooth peaks and dips, are left out.", "A reflectance is a flat surface's at normal incidence, and the colour is that of its mirror reflection in daylight. They and ε are means over polarisations. The film is free-standing and has that mean ε, and the sunlight is AM1.5G. The sphere is far smaller than the wavelength, and a value for a range is a mean over photon energy. The dip is the lowest clear local minimum from 390 to 750 nm, and its place is only rough.", "r²SCAN puts the filled d bands of Cu too high, so any transitions from them begin too low, in a true metal by some tenths of an eV.", "The lowest plasmon is taken as the first energy at which ε₁ rises through zero with an ε₂ under 2, or under 5 if that zero is sharp. The strongest peak of energy loss can lie far higher. Over 8 eV ε₁ often grazes zero, so the plasmon can be many eV wide, and another zero could have counted. Its energy hasn't been tested against measurement."], "caution": "The crystal's structure or ground state is in some doubt; see the notes after the results.", "values": {"unscreened_plasma_energy_of_free_electrons_eV": 2.41, "least_unscreened_plasma_energy_over_polarisations_eV": 1.67, "polarisation_of_plasmon_and_onset": "along b", "lowest_plasmon_eV": 9.42, "interband_onset_eV": null, "reflectance_percent": {"450 nm": 53, "550 nm": 51, "633 nm": 54, "650 nm": 55}, "permittivity_at_633_nm": {"ε1": -3.7, "ε2": 14}, "dip_in_reflectance": {"wavelength_nm": 410, "reflectance_percent": 42}, "interband_ε2": {"0.5 eV": 42, "0.75 eV": 50, "1 eV": 37, "1.25 eV": 27, "1.5 eV": 22, "2 eV": 13, "3 eV": 7.4, "5 eV": 4.5}, "plasmonic_quality_−ε1/ε2_at_633_nm": 0.27, "colour_CIELAB": {"L*": 77, "a*": 0, "b*": 0, "C*": 0}, "sunlight_absorbed_by_an_opaque_piece_percent": 43, "daylight_through_a_10_nm_film_percent": 32, "width_of_hyperbolic_range_eV": 0.0, "absorption_of_a_small_sphere_in_water_um2_per_um3": {"400 to 700 nm": 24, "700 to 1350 nm": 5.9}, "mean_interband_ε2_from_800_to_2500_nm": 36}, "structure": {"cell": {"a": 7.531, "b": 4.342, "c": 10.116}, "sites": [["Ba", "4c", 0.0401, 0.25, 0.1808], ["Cu", "4c", 0.3074, 0.25, 0.9235], ["Al", "4c", 0.1225, 0.25, 0.5233]], "relaxed_in": "r²SCAN", "starting_structure": "a calculated one from the Alexandria database"}, "ground_state": {"method": "r²SCAN", "program": "dft", "energy_above_hull_meV_per_atom": 80, "magnetic_order": "none"}, "notes_on_the_results": {"notes": ["The free electrons' plasma energy is 2.41 eV (1.7 along a, 3.1 along b and 2.3 along c). The plasmon is given for light polarised along b, where the crystal conducts best. That polarisation's ε₁ first rises through zero at 0.38 eV, but with an ε₂ of 52 that is too damped to count as a plasmon. The lowest zero that is sharp, or has little loss, is the plasmon at 9.42 eV.", "Up to 8 eV, the mean ε₂ of the transitions between bands has a local peak of 51 at 0.7 eV. For light polarised along b, the ε₂ of the transitions between bands is already over 1 at 0.3 eV, the lowest energy that is looked at, so no onset is given. A clear window, in which it stays under 1 just above the plasmon, is looked for only where the plasmon lies under 5 eV.", "At 633 nm, by axis, ε is −0.63 + 19i along a, −9.8 + 13i along b and −0.65 + 9.5i along c. Depending on the polarisation, it reflects 53% along a, 66% along b and 43% along c, a contrast of 23 points.", "The absorption of a small sphere of it in water has no strong, clear peak between 0.5 and 5 eV, but rises to 128 μm² per μm³ by 5 eV. The sphere's plasmon needs ε₁ near −3.5 and a small ε₂.", "From 0.72 eV to 1.71 eV, ε₁ is negative for one polarisation and positive for another, and that is the widest of several such stretches. But to count as hyperbolic it has to be larger in size than ε₂ in both, and no such range is 0.05 eV wide. Within that stretch it comes nearest at 1.16 eV, where ε is 10 + 28i along a, −15 + 36i along b and −3.2 + 19i along c.", "The remaining notes are on the crystal's structure and ground state.", "Another structure of this formula, one from Alexandria in space group P4/nmm, lies 36 meV per atom below the crystal."]}, "run_times": {"this_property": ["r²SCAN single point with independent-particle optics (12 atoms, 168 k-points, 84-point k-mesh for the optics, 177 bands, k·p interpolation between the k-points): 2.5 min on 4 vCPUs (Intel Xeon)."]}}